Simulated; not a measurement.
{"molecule": "RhF(CO)2", "what": "The cross section and rate for the ionisation of dicarbonylfluororhodium by electrons, with its polarisability, in the gas", "formula": "C2FO2Rh", "ligands": {"CO": "carbonyl"}, "about": "Each species is calculated as one molecule in vacuum, in its lowest form found. Molecules are chosen to fill series, and some have never been made.", "series": ["The ions of MF(CO)2, in the gas", "The ions of Rh(CO)2X, in the gas", "The ions of RhF(CO)ₙ, in the gas"], "method": {"structure": "The lowest form found of the neutral, a singlet, from starts that the learned potential OrbMol-v2 proposed. It was relaxed in ωB97X-D3(BJ), in PySCF.", "cross_section": "The binary-encounter-Bethe (BEB) model of Kim and Rudd (Phys. Rev. A 50, 3954), a formula with no fitted constant, on the binding and kinetic energies of Hartree–Fock orbitals from PySCF 2.15.1. Those are in def2-TZVP. The level with the largest share (100%) of the orbital that ωB97X-D3(BJ)'s ion lacks is moved to ωB97M-V's vertical ionisation energy, as is any that lies above that, and the others keep Hartree–Fock's energies, which are often too deep. The rates depend strongly on those levels, so they're rougher than the peak. It's the total over all the ions that a collision gives, but leaves out excitation followed by autoionisation. Orbitals of like energies are listed together. Atoms beyond Ne have that basis uncontracted, and SBKJC core potentials, after Huo and Kim (Chem. Phys. Lett. 319, 576). Ionisation from those cores is left out.", "on_G₀W₀'s_levels": "The same sum, on ωB97X-D3(BJ)'s orbitals in that basis, with their binding energies from PySCF's G₀W₀ (density-fitted, by analytic continuation), and with no level moved. Each estimates a band of the photoelectron spectrum, without spin–orbit coupling, though beyond about 20 eV a real band often breaks up into satellites. Levels that DFT puts deeper than 40 eV only keep DFT's energies, and are marked so. A level's make-up is Löwdin's, in the free atoms' orbitals.", "dipole_and_polarisability": "ωB97M-V without its VV10 term, in PySCF, with all electrons in x2c-TZVPPall and diffuse functions. The polarisability is the electronic part alone, from the dipole in small static fields."}, "checks_against_measurements": ["On 1 measured peak cross section of a transition metal's compound, BEB on Hartree–Fock's levels is off by 0.30 Å² (2.0%), but that is too few to judge. BEB on G₀W₀'s levels is off by 9.7%.", "The rates, and the cross sections away from the peak, aren't checked.", "On 23 measured first photoelectron bands of transition metals' compounds (mostly closed shells), G₀W₀ is off by a mean of 0.25 eV (2.6%) and at most 0.7 eV, which passes the limit of 5% that was set beforehand. Their deeper levels aren't checked.", "On 16 measured polarisabilities (of hydrides, halides, three metallocenes and OsO4), ωB97M-V is off by a mean of 0.31 Å³ (3.6%), which passes the limit of 6% that was set beforehand, as do its trends. It had no case like this one, so this counts as unchecked."], "vertical_ionisation_energy_eV": {"ωB97M-V": 9.6, "PBE0-D3(BJ)": 9.63, "r²SCAN-D4": 9.64, "B2GP-PLYP-D3(BJ)": 9.89, "CCSD(T)": 9.77}, "Hartree–Fock_orbitals_[binding_eV,kinetic_eV,electrons]": [[11.1, 68.0, 2, "moved to the ionisation energy"], [11.7, 76.8, 2], [12.6, 74.8, 4], [14.8, 77.4, 2], [15.3, 76.2, 2], [15.8, 75.3, 2], [18.0, 55.9, 2], [18.6, 52.6, 6], [19.0, 55.5, 2], [19.8, 54.6, 2], [23.0, 68.0, 4], [39.3, 105.4, 2], [42.1, 77.9, 4], [65.7, 64.8, 6], [103.2, 43.2, 2], [310.8, 436.1, 4], [563.0, 794.4, 4], [712.3, 1013.4, 2]], "BEB_cross_section_Å²": {"10 eV": 0.0339, "12 eV": 0.23, "15 eV": 0.865, "20 eV": 2.4, "30 eV": 5.68, "50 eV": 8.98, "70 eV": 10.2, "100 eV": 10.7, "200 eV": 9.41, "500 eV": 6.03, "1000 eV": 3.79}, "its_peak": {"eV": 100, "Å²": 10.7}, "BEB_rate_coefficient_for_Maxwellian_electrons_m³_per_s": {"kT = 2 eV": {"value": 1.5e-16, "with_the_methods'_highest_and_lowest_ionisation_energies": [1.3e-16, 1.5e-16]}, "kT = 3 eV": {"value": 1.3e-15, "with_the_methods'_highest_and_lowest_ionisation_energies": [1.2e-15, 1.3e-15]}, "kT = 5 eV": {"value": 9.3e-15, "with_the_methods'_highest_and_lowest_ionisation_energies": [9e-15, 9.3e-15]}, "kT = 10 eV": {"value": 5.6e-14, "with_the_methods'_highest_and_lowest_ionisation_energies": [5.5e-14, 5.6e-14]}}, "on_G₀W₀'s_levels": {"G₀W₀_levels_[binding_eV,kinetic_eV,electrons,make-up]": [[9.5, 67.0, 2, "76% Rh 4d"], [10.1, 78.1, 2, "57% Rh 4d, 27% F 2p"], [10.9, 74.8, 4, "67% Rh 4d"], [13.2, 76.5, 4, "74% F 2p"], [13.8, 75.7, 2, "60% F 2p, 28% Rh 4d"], [16.7, 55.7, 4, "66% O 2p, 27% C 2p"], [17.0, 53.7, 4, "52% O 2p, 29% C 2p"], [17.2, 61.4, 2, "32% O 2p, 25% Rh 4d"], [17.5, 55.3, 2, "47% O 2p, 29% C 2p"], [20.0, 66.0, 4, "38% O 2p, 26% C 2s"], [33.7, 106.8, 2, "94% F 2s"], [35.8, 79.0, 4, "57% O 2s"], [57.2, 65.5, 2, "100% Rh 4p", "DFT's"], [58.6, 65.0, 4, "98% Rh 4p", "DFT's"], [91.5, 43.9, 2, "96% Rh 4s", "DFT's"], [284.1, 435.4, 4, "99% C 1s", "DFT's"], [526.1, 793.7, 4, "100% O 1s", "DFT's"], [671.6, 1012.9, 2, "100% F 1s", "DFT's"]], "BEB_cross_section_Å²": {"10 eV": 0.0413, "12 eV": 0.489, "15 eV": 1.52, "20 eV": 3.69, "30 eV": 7.53, "50 eV": 11.1, "70 eV": 12.4, "100 eV": 12.7, "200 eV": 11.0, "500 eV": 6.96, "1000 eV": 4.35}, "its_peak": {"eV": 94, "Å²": 12.7}, "BEB_rate_coefficient_for_Maxwellian_electrons_m³_per_s": {"kT = 2 eV": 2.6e-16, "kT = 3 eV": 2.1e-15, "kT = 5 eV": 1.4e-14, "kT = 10 eV": 7.6e-14}, "agreement": "Its first level, at 9.52 eV, is 1% below ωB97M-V's vertical ionisation energy without its spin–orbit shift. Its peak is 20% above that on Hartree–Fock's levels, and its rate at kT = 3 eV is 63% above theirs."}, "in_ωB97M-V": {"dipole_moment_D": 3.01, "mean_polarisability_Å³": 8.95}, "atoms_in_ωB97X-D3(BJ)_Å": "Rh 0.000 0.000 0.000; F 1.138 1.103 -1.052; C 1.031 -0.459 1.422; O 1.675 -0.745 2.311; C -1.342 -1.014 0.776; O -2.174 -1.633 1.242", "run_times": ["ωB97X-D3(BJ) relaxations of a neutral species, with its vibrations, and its single points in four functionals and with spin–orbit coupling, and its ions at that structure, its Hartree–Fock orbitals and its dipole in small fields, in PySCF (6 atoms): 1,286 s on 4 vCPUs (AMD EPYC).", "a repeat of a neutral's Hartree–Fock orbitals, in PySCF (6 atoms): 19 s on 16 vCPUs (AMD EPYC).", "ωB97X-D3(BJ) single points of a neutral and its cation, with the neutral's Hartree–Fock orbitals and G0W0 levels, in PySCF (6 atoms): 27 s on 4 vCPUs (AMD EPYC)."]}